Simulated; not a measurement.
{"material": "amorphous Al₃O₃N", "defect": "N vacancy", "method": "These results are calculated by density functional theory, in the hybrid HSE06 unless a key names another functional. The film is modelled by 6 periodic cells, with no surface, which were chosen from 12 for a low energy and a wide gap. First the learned potential PET-MAD-S 1.6 quenched them from the melt at about 60 K/ps, with springs to keep hot anions from pairing. r²SCAN then aged each by keeping whichever of over 100 local disturbances lowered it, and r²SCAN+rVV10 relaxed it to zero stress. Plain r²SCAN then relaxed its atoms once more. Each site is a random N atom of a cell. The film only relaxes about the defect, and isn't melted or annealed with it. The search can move the defect by a bond or more, and to another place at each charge. Our plane-wave PAW DFT code relaxed each charge at fixed volume and spin, first in r²SCAN (500 eV) from distorted starts and from the neighbouring charges' structures, and then in HSE06 (450 eV) from the best of those, at the k-point (¼, ¼, ¼), with Γ too for the band edges. Spin–orbit coupling and zero-point motion are left out. Charged cells have Kumagai and Oba's correction, and vertical levels that of Gake et al., both in our own code, with the film's dielectric constants from perturbation theory in r²SCAN, at Γ in one to three of its cells. A carrier that is trapped away from the defect gets a point charge of its own, even in a neutral cell. Where such a neutral has one pair and no spin, the defect's point charge is shifted by the dipole of the ions' moves. With a distant carrier the correction is rough, and can be off by more than the error stated below.", "known_error": "In our tests, mostly on vacancies, H and main-group guests in oxides and nitrides, a site's thermodynamic level in HSE06 moved by 0.05 eV in VASP at the same structures (root mean square), by 0.2 in a cell four times as large, and by 0.2 with 60% more starts, which moved a mean of six sites by 0.1. Most hardly moved, and a few by 1 eV or more. Those starts moved HSE06's vertical levels by 0.4 eV, and formation energies in both HSE06 and r²SCAN by 0.2, apart from two sites in Si₃N₄. Where we compared them, HSE06's gaps of such cells lay from about 1.5 eV under measured ones (SiO₂ and AlN) to about 1 over (Nb₂O₅), so whether a level near an edge is in a real film's gap isn't settled.", "check_against_measurements": "We found no measured level of an identified defect in an amorphous nitride. In HSE06, eleven vertical levels in amorphous oxides were 0.9 eV from measured absorption, photoemission and detrapping energies (root mean square), which misses our bar of 0.6, though an absorption also has the attraction that these leave out. The error in a change was 1.2 eV, against 2.1 for predicting none. HSE06's thermodynamic levels in two silicate glasses failed against redox potentials in melts: under 80% of pairs were in order, and changes were worse than predicting none. A melt compensates each charge and these cells don't, and the errors follow the defect's charge, by about 1 eV for each unit.", "definitions": "A level is the Fermi level at which two relaxed charges are equal in energy, whatever barrier lies between them. A vertical level keeps the atoms of its first charge, and has no attraction between electron and hole. Each method's edges are its own highest filled and lowest empty levels of the same cell with nothing added. They can be tail states, and they and the film's own traps can lie on the miscoordinated atoms that a fast quench leaves. U is the level at which a charge gains an electron less that at which it loses one. It is given only at sites where every carrier is on or beside the defect, so its mean needn't be the difference of the mean levels. A carrier counts as spread if under about half of it lies in a sphere of 15 atoms' volume. So small a cell can't hold a shallow, hydrogen-like state. A state with no unpaired electron is spin-restricted. Some vertical levels' final states were also tried with two unpaired electrons, of parallel or opposed spins, and the lowest that is on or beside the defect counts. Each method has its own state of each charge, which is the lowest that it found before any correction, except that one with a spread carrier has to be 0.7 eV lower to count, and one with a carrier trapped elsewhere 0.5 eV. Charges that weren't tried can be lower, as the film itself can trap further carriers. A bond is any contact within 0.45 Å of the covalent radii's sum that no third atom bridges at over 80°. But two cations, or two anions, that have two N or O neighbours in common count as bonded only if they share a filled orbital near the gap. Formation energies have the Fermi level at the method's own valence edge, and exchange atoms with N₂ molecules. They leave out what the glass itself gained, where undoing the defect shows a gain. That as first relaxed is of the vacancy where it was made, with no search. An atom's spin or share is that in its Voronoi cell. Where a state lists contacts between the film's cations, two that have an N or O neighbour in common appear only if they share a filled orbital near the gap. A real bond can be missing from that list.", "charges_tried": ["+3", "+2", "+1", "0", "−1"], "site": "4 of 6", "place_angstrom": [2.43, 7.35, 1.59], "bonds_of_the_N_that_was_there_in_r2scan": "Al at 1.86, Al at 1.91, Al at 1.98, Al at 1.99 Å", "the_host_cells_atoms_by_number_of_bonds_in_r2scan": {"Al": {"4": 29, "5": 16, "6": 3}, "N": {"4": 16}, "O": {"2": 1, "3": 42, "4": 5}}, "structure_before_relaxing_made_from_the_r2scan_host": {"lattice_angstrom": [[10.867, 0.032, 0.323], [0.03, 10.801, -0.168], [0.323, -0.176, 10.201]], "positions_angstrom": {"Al1": [8.42, 8.91, 3.01], "Al2": [0.63, 2.0, 0.18], "Al3": [10.52, 3.15, 3.04], "Al4": [3.74, 2.81, 6.39], "Al5": [0.48, 2.15, 5.44], "Al6": [8.41, 2.18, 0.56], "Al7": [3.02, 9.29, 7.43], "Al8": [0.79, 8.42, 1.9], "Al9": [9.64, 0.37, 3.91], "Al10": [4.62, 0.62, 4.37], "Al11": [5.89, 6.24, 8.7], "Al12": [7.12, 0.66, 9.19], "Al13": [9.98, 8.2, 4.77], "Al14": [3.56, 6.54, 3.0], "Al15": [8.2, 8.59, 8.22], "Al16": [5.69, 3.24, 8.76], "Al17": [5.46, 9.63, 2.67], "Al18": [10.38, 7.27, 10.14], "Al19": [1.35, 10.23, -0.14], "Al20": [2.68, 3.59, 2.05], "Al21": [4.5, 5.79, 6.05], "Al22": [10.77, 0.24, 8.13], "Al23": [1.92, 7.55, 5.52], "Al24": [1.2, 6.35, 7.61], "Al25": [5.73, 9.75, 7.4], "Al26": [9.29, 10.25, 0.43], "Al27": [5.04, 4.09, 3.75], "Al28": [6.62, 2.37, 5.86], "Al29": [2.7, 4.02, 9.02], "Al30": [7.94, 3.29, 3.18], "Al31": [1.66, 10.26, 5.07], "Al32": [8.18, 10.51, 6.19], "Al33": [10.55, 4.17, 10.3], "Al34": [7.48, 7.21, 5.86], "Al35": [1.64, 0.78, 2.92], "Al36": [6.42, 7.04, 2.78], "Al37": [2.02, 4.36, 4.89], "Al38": [6.06, 8.9, 0.35], "Al39": [4.64, 8.32, 5.11], "Al40": [8.88, 5.59, 8.17], "Al41": [1.63, 6.01, 0.58], "Al42": [3.98, 1.18, 9.07], "Al43": [7.18, 4.75, 0.64], "Al44": [5.55, 2.03, 1.54], "Al45": [8.78, 2.62, 7.37], "Al46": [3.51, 8.38, 0.39], "Al47": [9.34, 6.14, 2.41], "Al48": [10.34, 5.14, 5.7], "N49": [0.23, 3.69, 4.44], "N50": [5.63, 1.62, 9.89], "N51": [10.05, 7.76, 2.96], "N52": [3.91, 2.9, 8.22], "N53": [7.1, 3.12, 1.54], "N54": [10.97, 0.22, 9.98], "N55": [10.61, 5.93, 0.98], "N56": [6.92, 8.76, 1.93], "N57": [1.17, 5.76, 5.88], "N58": [7.54, 6.77, 7.94], "N59": [4.01, 4.24, 5.27], "N60": [8.91, 9.77, 4.66], "N61": [9.94, 2.92, 1.15], "N62": [0.44, 0.64, 4.34], "N63": [1.34, 2.36, 2.03], "O64": [7.81, 0.49, 0.48], "O65": [2.09, 2.67, 5.9], "O66": [2.11, 5.72, 8.95], "O67": [8.9, 4.61, 9.66], "O68": [4.2, 10.71, 7.72], "O69": [7.63, 6.11, 1.67], "O70": [6.78, 3.27, 7.34], "O71": [4.57, 9.62, 1.08], "O72": [3.02, 9.17, 5.45], "O73": [9.3, 10.03, 7.61], "O74": [10.4, 6.51, 8.54], "O75": [9.11, 2.01, 3.49], "O76": [2.49, 4.97, 3.18], "O77": [5.52, 0.72, 2.81], "O78": [7.65, 7.43, 4.01], "O79": [5.82, 6.76, 5.47], "O80": [5.45, 9.88, 4.54], "O81": [2.95, 9.04, 9.32], "O82": [6.18, 4.7, 9.68], "O83": [9.08, 8.48, 9.84], "O84": [1.08, 3.29, 9.18], "O85": [6.74, 9.51, 9.01], "O86": [9.31, 4.34, 6.97], "O87": [0.32, 8.61, 0.16], "O88": [7.3, 8.9, 6.58], "O89": [1.45, 10.5, 6.86], "O90": [1.86, 7.89, 7.26], "O91": [5.19, 5.62, 2.85], "O92": [9.16, 4.6, 3.26], "O93": [9.42, 10.27, 2.18], "O94": [5.35, 7.35, 9.99], "O95": [3.42, 6.83, 4.88], "O96": [2.98, 11.21, 3.88], "O97": [8.21, 1.59, 5.94], "O98": [1.47, 10.12, 1.73], "O99": [6.74, 0.4, 7.42], "O100": [2.67, 4.52, 0.56], "O101": [4.75, 7.98, 3.2], "O102": [4.67, 8.42, 7.0], "O103": [4.6, 5.6, 7.75], "O104": [4.98, 1.72, 5.66], "O105": [6.62, 3.4, 4.35], "O106": [4.33, 3.03, 2.46], "O107": [2.53, 0.9, 10.01], "O108": [0.8, 8.6, 4.63], "O109": [8.37, 2.02, 8.99], "O110": [9.38, 6.77, 5.74], "O111": [10.42, 1.8, 7.26]}}, "gap_in_hse06_ev": 4.61, "gap_in_r2scan_ev": 3.72, "levels": [{"charges": "+3/+2", "above_valence_edge_in_hse06_ev": null, "below_conduction_edge_in_hse06_ev": null, "notes_on_hse06": ["Here there is no value, as our model of point charges can't reliably place the carriers of charge +2."]}, {"charges": "+2/+1", "above_valence_edge_in_hse06_ev": null, "below_conduction_edge_in_hse06_ev": null, "notes_on_hse06": ["Here there is no value, as our model of point charges can't reliably place the carriers of charge +2 and +1."]}, {"charges": "+1/0", "above_valence_edge_in_hse06_ev": null, "below_conduction_edge_in_hse06_ev": null, "notes_on_hse06": ["Here there is no value, as our model of point charges can't reliably place the carriers of charge +1."]}, {"charges": "0/−1", "above_valence_edge_in_hse06_ev": 3.46, "below_conduction_edge_in_hse06_ev": 1.14, "above_valence_edge_in_r2scan_ev": 2.85}, {"charges": "+3/+1", "above_valence_edge_in_hse06_ev": null, "below_conduction_edge_in_hse06_ev": null, "notes_on_hse06": ["Here there is no value, as our model of point charges can't reliably place the carriers of charge +1."]}, {"charges": "+1/−1", "above_valence_edge_in_hse06_ev": null, "below_conduction_edge_in_hse06_ev": null, "notes_on_hse06": ["Here there is no value, as our model of point charges can't reliably place the carriers of charge +1."]}], "vertical_levels": [{"from_charge": "0", "to_charge": "+1", "above_valence_edge_in_hse06_ev": 2.45, "below_conduction_edge_in_hse06_ev": 2.15}, {"from_charge": "0", "to_charge": "−1", "above_valence_edge_in_hse06_ev": 5.12, "below_conduction_edge_in_hse06_ev": -0.52, "notes_on_hse06": ["Here it lies within the conduction band."]}, {"from_charge": "−1", "to_charge": "0", "above_valence_edge_in_hse06_ev": 1.7, "below_conduction_edge_in_hse06_ev": 2.91}], "neutral_formation_energy_as_first_relaxed_in_hse06_ev": 5.38, "neutral_formation_energy_as_first_relaxed_in_r2scan_ev": 5.64, "states_in_hse06": [{"charge": "+3", "unpaired_electrons": 0, "lowest_of_the_charges_tried_at_fermi_levels": "unknown, as one charge has no reliable energy", "formation_energy_in_hse06_ev": -5.72, "formation_energy_in_r2scan_ev": -3.4, "correction_included_in_hse06_ev": 1.06, "N_or_O_atoms_that_moved_over_1.2_angstrom_and_may_have_moved_the_defect": 1, "other_minima": [{"uncorrected_energy_over_this_in_hse06_ev": 0.95, "unpaired_electrons": 0}], "unpaired_electrons_tried_in_either_method": [0], "starts": {"HSE06": 2, "r²SCAN": 18}, "largest_force_ev_per_angstrom": 0.027, "relaxed_positions_of_atoms_that_moved_over_0.15_angstrom": {"Al1": [8.3, 9.11, 2.98], "Al2": [0.65, 1.82, 0.4], "Al6": [8.51, 2.29, 0.48], "Al7": [2.92, 9.23, 7.57], "Al8": [0.04, 9.05, 2.05], "Al9": [9.38, 0.65, 4.34], "Al10": [4.63, 0.83, 4.19], "Al11": [6.11, 6.22, 8.57], "Al13": [9.54, 8.09, 4.91], "Al16": [5.82, 3.12, 8.69], "Al18": [10.56, 7.35, 10.12], "Al19": [1.41, 10.18, 0.0], "Al20": [2.71, 3.5, 1.92], "Al21": [4.08, 5.75, 6.22], "Al23": [1.7, 7.51, 5.46], "Al24": [1.36, 6.03, 7.53], "Al29": [2.83, 4.12, 8.77], "Al31": [1.14, 10.05, 5.27], "Al32": [8.05, 10.43, 6.27], "Al33": [10.69, 4.39, 10.16], "Al34": [7.23, 7.0, 6.19], "Al35": [1.59, 0.84, 3.11], "Al39": [4.22, 8.6, 4.86], "Al40": [9.11, 5.68, 8.15], "Al41": [1.62, 5.81, 1.25], "Al46": [3.57, 8.24, 0.3], "N51": [9.73, 7.8, 3.09], "N53": [7.17, 3.21, 1.44], "N55": [10.71, 6.04, 1.07], "N57": [1.06, 5.76, 5.7], "N58": [7.76, 6.85, 8.12], "N59": [3.87, 4.24, 5.16], "N60": [8.64, 9.82, 4.65], "N61": [10.14, 3.04, 0.88], "N62": [0.32, 0.61, 4.5], "O65": [2.01, 2.77, 6.12], "O66": [3.1, 6.95, 11.65], "O67": [8.99, 4.76, 9.69], "O68": [4.16, 10.61, 7.89], "O70": [6.91, 3.2, 7.26], "O72": [2.52, 9.09, 4.81], "O74": [10.61, 6.6, 8.54], "O75": [9.1, 2.05, 3.29], "O76": [2.31, 5.09, 2.85], "O77": [5.57, 0.76, 2.66], "O78": [6.96, 7.2, 4.47], "O79": [5.7, 6.1, 6.82], "O80": [5.19, 10.01, 4.37], "O81": [2.87, 8.92, 9.38], "O82": [6.21, 4.69, 9.51], "O84": [1.09, 4.43, 8.57], "O87": [0.37, 8.66, 0.37], "O88": [7.18, 8.82, 6.69], "O89": [1.43, 10.37, 7.0], "O90": [1.97, 7.74, 7.2], "O94": [5.38, 7.32, 9.78], "O96": [3.02, 11.82, 3.87], "O97": [8.31, 1.52, 5.81], "O98": [1.41, 10.21, 1.89], "O100": [2.47, 4.44, 0.39], "O102": [4.47, 8.61, 6.64], "O103": [3.17, 5.54, 7.76], "O108": [0.23, 8.52, 5.15], "O110": [9.11, 6.58, 5.76]}}, {"charge": "+2", "unpaired_electrons": 1, "carriers": "bound, but perhaps away from the defect", "lowest_of_the_charges_tried_at_fermi_levels": "unknown, as one charge has no reliable energy", "N_or_O_atoms_that_moved_over_1.2_angstrom_and_may_have_moved_the_defect": 1, "atoms_with_most_spin": [{"atom": "Al8", "spin": 0.36, "from_where_the_vacancy_was_made_angstrom": 2.6, "bonds": "O at 1.78, O at 1.88, N at 1.95, O at 2.06 Å"}], "other_minima": [{"uncorrected_energy_over_this_in_hse06_ev": 0.88, "unpaired_electrons": 1}, {"uncorrected_energy_over_this_in_hse06_ev": 1.68, "unpaired_electrons": 1}, {"uncorrected_energy_over_this_in_hse06_ev": 2.82, "unpaired_electrons": 1}], "unpaired_electrons_tried_in_either_method": [1], "starts": {"HSE06": 6, "r²SCAN": 40}, "largest_force_ev_per_angstrom": 0.028, "relaxed_positions_of_atoms_that_moved_over_0.15_angstrom": {"Al1": [8.32, 9.07, 2.97], "Al2": [0.68, 1.82, 0.4], "Al6": [8.54, 2.26, 0.48], "Al7": [2.93, 9.23, 7.52], "Al8": [0.26, 8.8, 2.15], "Al9": [9.51, 0.47, 4.07], "Al10": [4.67, 0.83, 4.21], "Al11": [6.13, 6.21, 8.57], "Al13": [9.54, 8.09, 4.91], "Al16": [5.8, 3.12, 8.7], "Al18": [10.54, 7.34, 10.13], "Al19": [1.41, 10.17, 0.0], "Al20": [2.7, 3.51, 1.91], "Al21": [4.08, 5.76, 6.22], "Al23": [1.7, 7.51, 5.39], "Al24": [1.36, 6.05, 7.51], "Al29": [2.81, 4.13, 8.79], "Al31": [1.13, 10.05, 5.29], "Al33": [10.7, 4.39, 10.15], "Al34": [7.22, 7.02, 6.2], "Al35": [1.64, 0.82, 3.08], "Al39": [4.24, 8.59, 4.87], "Al40": [9.11, 5.68, 8.15], "Al41": [1.59, 5.86, 1.3], "Al46": [3.6, 8.24, 0.24], "N51": [9.64, 7.75, 3.09], "N53": [7.18, 3.19, 1.43], "N55": [10.68, 6.04, 1.06], "N57": [1.05, 5.76, 5.69], "N58": [7.78, 6.86, 8.12], "N59": [3.86, 4.25, 5.17], "N60": [8.64, 9.82, 4.64], "N61": [10.16, 3.03, 0.87], "O65": [2.01, 2.75, 6.07], "O66": [3.21, 6.87, 11.52], "O67": [8.98, 4.76, 9.69], "O68": [4.17, 10.61, 7.86], "O72": [2.56, 9.14, 4.91], "O74": [10.61, 6.61, 8.53], "O75": [9.11, 2.01, 3.28], "O76": [2.31, 5.07, 2.86], "O77": [5.58, 0.76, 2.66], "O78": [6.87, 7.19, 4.5], "O79": [5.7, 6.08, 6.84], "O80": [5.22, 10.01, 4.38], "O81": [2.87, 8.91, 9.34], "O82": [6.2, 4.69, 9.53], "O84": [1.08, 4.44, 8.55], "O87": [0.34, 8.66, 0.37], "O89": [1.42, 10.38, 7.02], "O90": [1.98, 7.74, 7.15], "O93": [9.61, 10.21, 2.27], "O94": [5.42, 7.34, 9.74], "O96": [3.07, 11.84, 3.83], "O100": [2.41, 4.44, 0.39], "O101": [4.59, 8.05, 3.12], "O102": [4.51, 8.59, 6.65], "O103": [3.17, 5.54, 7.76], "O106": [4.38, 3.13, 2.33], "O108": [0.21, 8.53, 5.2], "O110": [9.09, 6.57, 5.74]}}, {"charge": "+1", "unpaired_electrons": 0, "carriers": "bound, but perhaps away from the defect", "lowest_of_the_charges_tried_at_fermi_levels": "unknown, as one charge has no reliable energy", "N_or_O_atoms_that_moved_over_1.2_angstrom_and_may_have_moved_the_defect": 1, "shortest_new_or_shortened_unbridged_contacts_between_the_films_cations": ["Al8–Al41 at 2.76 Å"], "other_minima": [{"uncorrected_energy_over_this_in_hse06_ev": 0.4, "unpaired_electrons": 0}, {"uncorrected_energy_over_this_in_hse06_ev": 0.88, "unpaired_electrons": 0}], "unpaired_electrons_tried_in_either_method": [0, 2], "starts": {"HSE06": 3, "r²SCAN": 55}, "largest_force_ev_per_angstrom": 0.04, "relaxed_positions_of_atoms_that_moved_over_0.15_angstrom": {"Al1": [8.37, 9.1, 2.94], "Al2": [0.69, 1.79, 0.42], "Al6": [8.54, 2.28, 0.47], "Al7": [2.93, 9.22, 7.53], "Al8": [0.63, 8.37, 2.25], "Al9": [9.54, 0.44, 4.02], "Al10": [4.69, 0.83, 4.22], "Al11": [6.18, 6.21, 8.56], "Al13": [9.56, 8.11, 4.89], "Al16": [5.8, 3.13, 8.71], "Al18": [10.56, 7.34, 10.16], "Al19": [1.42, 10.1, 0.08], "Al20": [2.68, 3.46, 1.93], "Al21": [4.1, 5.77, 6.25], "Al23": [1.73, 7.49, 5.34], "Al24": [1.38, 6.07, 7.51], "Al29": [2.81, 4.15, 8.83], "Al31": [1.15, 10.05, 5.31], "Al33": [10.73, 4.38, 10.18], "Al34": [7.25, 7.02, 6.2], "Al35": [1.65, 0.75, 3.1], "Al36": [6.31, 7.04, 2.89], "Al39": [4.27, 8.6, 4.89], "Al40": [9.15, 5.68, 8.17], "Al41": [1.58, 5.92, 1.42], "Al46": [3.66, 8.2, 0.2], "N51": [9.68, 7.77, 3.08], "N53": [7.19, 3.19, 1.44], "N54": [11.08, 0.14, 10.1], "N57": [1.08, 5.76, 5.7], "N58": [7.82, 6.86, 8.11], "N60": [8.66, 9.82, 4.65], "N61": [10.17, 3.01, 0.87], "N62": [0.36, 0.58, 4.47], "O64": [7.94, 0.57, 0.48], "O65": [2.02, 2.73, 6.04], "O66": [3.39, 6.7, 11.37], "O67": [9.01, 4.75, 9.7], "O68": [4.18, 10.61, 7.88], "O71": [4.59, 9.51, 0.95], "O72": [2.59, 9.17, 4.93], "O74": [10.64, 6.63, 8.55], "O75": [9.11, 2.04, 3.33], "O76": [2.34, 4.98, 2.93], "O77": [5.59, 0.76, 2.66], "O78": [6.85, 7.18, 4.51], "O79": [5.73, 6.09, 6.85], "O80": [5.25, 10.01, 4.39], "O81": [2.88, 8.89, 9.35], "O83": [9.21, 8.53, 9.93], "O84": [1.08, 4.44, 8.54], "O87": [0.38, 8.61, 0.44], "O89": [1.43, 10.38, 7.03], "O90": [1.99, 7.74, 7.13], "O94": [5.5, 7.37, 9.7], "O96": [3.09, 11.82, 3.81], "O98": [1.52, 10.09, 1.92], "O100": [2.33, 4.39, 0.43], "O101": [4.57, 8.07, 3.13], "O102": [4.53, 8.6, 6.68], "O103": [3.19, 5.55, 7.79], "O106": [4.38, 3.12, 2.34], "O108": [0.24, 8.53, 5.16], "O110": [9.11, 6.58, 5.72]}}, {"charge": "0", "unpaired_electrons": 1, "carriers": "on or beside the defect", "lowest_of_the_charges_tried_at_fermi_levels": "unknown, as one charge has no reliable energy", "formation_energy_in_hse06_ev": 4.54, "formation_energy_in_r2scan_ev": 4.83, "N_or_O_atoms_that_moved_over_1.2_angstrom_and_may_have_moved_the_defect": 1, "shortest_new_or_shortened_unbridged_contacts_between_the_films_cations": ["Al24–Al29 at 2.61 Å"], "atoms_with_most_spin": [{"atom": "Al41", "spin": 0.31, "from_where_the_vacancy_was_made_angstrom": 1.8, "bonds": "O at 1.81, O at 1.83, N at 1.91 Å"}, {"atom": "Al29", "spin": 0.13, "from_where_the_vacancy_was_made_angstrom": 4.3, "bonds": "O at 1.81, O at 1.86, N at 1.87, Al at 2.61 Å"}, {"atom": "Al24", "spin": 0.13, "from_where_the_vacancy_was_made_angstrom": 4.5, "bonds": "O at 1.77, O at 1.87, N at 1.91, Al at 2.61 Å"}], "other_minima": [{"uncorrected_energy_over_this_in_hse06_ev": 0.68, "unpaired_electrons": 1}, {"uncorrected_energy_over_this_in_hse06_ev": 0.84, "unpaired_electrons": 1}], "unpaired_electrons_tried_in_either_method": [1], "starts": {"HSE06": 5, "r²SCAN": 70}, "largest_force_ev_per_angstrom": 0.019, "relaxed_positions_of_atoms_that_moved_over_0.15_angstrom": {"Al1": [8.31, 8.87, 3.11], "Al8": [0.14, 9.0, 1.94], "Al18": [10.54, 7.27, 10.04], "Al24": [1.42, 6.09, 7.66], "Al29": [2.63, 4.09, 8.81], "Al41": [1.67, 6.15, 0.46], "O66": [3.07, 7.02, 11.72], "O90": [2.0, 7.73, 7.3], "O93": [9.58, 10.22, 2.19], "O100": [2.62, 4.6, 0.41]}}, {"charge": "−1", "unpaired_electrons": 0, "carriers": "on or beside the defect", "lowest_of_the_charges_tried_at_fermi_levels": "unknown, as one charge has no reliable energy", "formation_energy_in_hse06_ev": 8.0, "formation_energy_in_r2scan_ev": 7.68, "correction_included_in_hse06_ev": 0.26, "N_or_O_atoms_that_moved_over_1.2_angstrom_and_may_have_moved_the_defect": 1, "shortest_new_or_shortened_unbridged_contacts_between_the_films_cations": ["Al41–Al46 at 2.59 Å", "Al24–Al29 at 2.62 Å"], "unpaired_electrons_tried_in_either_method": [0], "starts": {"HSE06": 1, "r²SCAN": 44}, "largest_force_ev_per_angstrom": 0.029, "relaxed_positions_of_atoms_that_moved_over_0.15_angstrom": {"Al8": [0.69, 8.49, 2.08], "Al11": [6.04, 6.16, 8.63], "Al14": [3.49, 6.5, 3.18], "Al17": [5.29, 9.56, 2.6], "Al18": [10.55, 7.3, 10.08], "Al24": [1.41, 6.08, 7.61], "Al29": [2.64, 4.14, 8.88], "Al41": [1.82, 6.3, 0.73], "Al46": [3.5, 8.13, -0.02], "O66": [2.31, 7.05, 12.57], "O71": [4.43, 9.4, 0.99], "O74": [10.56, 6.47, 8.51], "O77": [5.39, 0.66, 2.71], "O81": [2.94, 9.15, 9.21], "O87": [0.42, 8.62, 0.28], "O90": [1.98, 7.73, 7.3], "O94": [5.5, 7.33, 9.8], "O100": [2.61, 4.65, 0.5]}}]}